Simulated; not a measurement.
{"formula": "Sc5Re2C7", "space_group": "Cmmm", "property": "relaxed structure and formation energy", "method": {"name": "r²SCAN", "program": "dft", "known_error": "On alloys and other crystals with few anions or none in our tests, it missed measured formation enthalpies by 0.05 eV per atom and volumes by 1.5% on average. Its competing phases and elements may have used one too. Put on one zero, their energies agreed within 0.13 meV per atom in nine of ten, but about one magnetic run in fifty ended in another state."}, "notes": ["A learned potential took the relaxation's first steps, and DFT finished it. No distortion of lower symmetry was looked for, except any that an order of spins or orbitals brings, so the crystal may be unstable against one.", "The values with spin–orbit coupling rest on a further run, with no atom moved. All the others leave it out.", "The hull is built from a list of measured and predicted phases of these elements, in the same method. Most of those were relaxed by a learned potential and then loosely by DFT, which in a few left the potential's cell as it was.", "In our tests the cohesive energies of 22 transition metals missed by 0.4 eV per atom on average, and a compound carries its elements' errors in proportion.", "The states at the Fermi level are averaged over about 0.1 eV.", "A label such as Sc1 counts that element's sites, in the structure's order.", "Our list of phases has no other structure of this formula, so none was compared."], "structure": {"cell": {"a": 7.772, "b": 13.658, "c": 3.215}, "sites": [["Sc", "2a", 0, 0, 0], ["Sc", "8q", 0.2105, 0.3717, 0.5], ["Re", "4i", 0, 0.2152, 0], ["C", "2b", 0.5, 0, 0], ["C", "4e", 0.25, 0.25, 0], ["C", "4g", 0.3269, 0, 0], ["C", "4j", 0, 0.1191, 0.5]], "relaxed_in": "r²SCAN", "before_relaxation": {"source": "a calculated one from the Materials Project", "space_group": "Cmmm", "cell": {"a": 7.785, "b": 13.678, "c": 3.224}, "sites": [["Sc", "2a", 0, 0, 0], ["Sc", "8q", 0.2104, 0.3718, 0.5], ["Re", "4i", 0, 0.2151, 0], ["C", "2b", 0.5, 0, 0], ["C", "4e", 0.25, 0.25, 0], ["C", "4g", 0.3269, 0, 0], ["C", "4j", 0, 0.1191, 0.5]]}}, "values": {"formation_energy_eV_per_atom": -0.612, "energy_above_hull_meV_per_atom": 0, "cohesive_energy_eV_per_atom": 6.93, "band_gap_eV": 0.0, "states_at_fermi_level_per_eV_per_atom": 0.18, "unenhanced_sommerfeld_coefficient_mJ_per_K2_per_mol_of_atoms": 0.42, "density_g_per_cm3": 6.63, "volume_Å3_per_atom": 12.19, "magnetic_order": "none", "formation_energy_with_spin_orbit_eV_per_atom": -0.603, "band_gap_with_spin_orbit_eV": 0.0, "states_at_fermi_level_with_spin_orbit_per_eV_per_atom": 0.18, "dimensions_of_bonding": 3, "is_polar": false, "nearest_neighbours_Å": {"C–C": 1.35, "Re–C": 2.0, "Sc–C": 2.25}, "neighbours": {"Sc1": "6 C (4 at 2.29 and 2 at 2.54 Å), 2 Re at 2.94 Å and 10 Sc (2 at 3.21 and 8 at 3.27 Å) [ScC₆ octahedron, uneven bonds]", "Sc2": "5 C (1 at 2.25, 2 at 2.33 and 2 at 2.40 Å), 4 Re (2 at 3.01 and 2 at 3.14 Å) and 7 Sc at 3.21 to 3.50 Å [2 more C at 2.89 Å]", "Re": "4 C (2 at 2.00 and 2 at 2.07 Å), 9 Sc (1 at 2.94, 4 at 3.01 and 4 at 3.14 Å) and 2 Re at 3.21 Å", "C1": "2 C at 1.35 Å (180° apart)", "C2": "2 Re at 2.00 Å (180° apart) and 4 Sc at 2.33 Å", "C3": "1 C at 1.35 Å and 5 Sc (4 at 2.40 and 1 at 2.54 Å)", "C4": "2 Re at 2.07 Å and 4 Sc (2 at 2.25 and 2 at 2.29 Å)"}, "lowest_mixture_of_other_formulas": [{"formula": "Sc2ReC2", "space_group": "Pnma", "share_of_atoms": 0.714, "formation_energy_eV_per_atom": -0.612, "structure_is_by_analogy": true}, {"formula": "Sc3C4", "space_group": "P4/mnc", "share_of_atoms": 0.167, "formation_energy_eV_per_atom": -0.554, "structure_is_from": "the Materials Project"}, {"formula": "C", "share_of_atoms": 0.119}], "energy_above_that_mixture_meV_per_atom": -82}, "notes_on_the_results": {"notes": ["The formation energy is relative to hcp Sc (ferromagnetic in r²SCAN, unlike the real metal; the moments lower it by about 40 meV per atom), hcp Re and graphite.", "The relaxed crystal is itself among the listed phases, one from the Materials Project, and the Materials Project or the COD lists a sample in its space group.", "No lower state came from starting with parallel or opposed spins."]}, "run_times": {"relaxation_and_ground_state": ["r²SCAN single point, 7 runs (14 atoms): from 12 s (240 k-points, light settings) to 27 s (192 k-points, spin-polarised, light settings) on 4 vCPUs (AMD EPYC), summing to 1.9 min.", "r²SCAN single point, 5 runs: from 9 s (14 atoms, 540 k-points) to 16 s (28 atoms, 96 k-points, spin-polarised, light settings) on 16 vCPUs (AMD EPYC), summing to 65 s.", "r²SCAN relaxation, 2 runs (14 atoms): 8 s (210 k-points, 6 steps) and 12 s (540 k-points, 5 steps) on 16 vCPUs (AMD EPYC).", "r²SCAN single point with band energies (14 atoms, 240 k-points, bands at 215 k-points): 11 s on 16 vCPUs (AMD EPYC).", "r²SCAN single point with density of states (14 atoms, 135 k-points, 1,080-point k-mesh for the density of states): 11 s on 16 vCPUs (AMD EPYC).", "r²SCAN+SOC single point with density of states (14 atoms, 135 k-points, 1,080-point k-mesh for the density of states): 34 s on 16 vCPUs (AMD EPYC).", "Together these used 45 vCPU-minutes."]}}